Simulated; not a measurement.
{"film": "amorphous In–Mg oxide (In:Mg = 5:1)", "defect": "a proton", "series": "Protons in whole cells of amorphous oxides, from film to film", "method": "Plane-wave PAW DFT in our DFT code, at the one k-point (¼, ¼, ¼) and at the film's own fixed lattice. r²SCAN found the structures, with the middle of a smooth cutoff at 330 eV in the searches and then at 540 eV. HSE06, DD-PBE0 and HISS are single points at those structures, at 510 eV. DD-PBE0 has 1/ε∞ = 0.254 of exact exchange, by the film's calculated ε∞, and HISS is a double range-separated hybrid. An even number of electrons was relaxed without spin, and then tested for a lower magnetic state in r²SCAN, but not in the hybrids. \"HSE06, relaxed\" has each structure converged again in HSE06. The search alone was at the k-point (½, ½, ½). A site is named by the metals about its O in the perfect film. The proton was relaxed from three starts on every O, and from more on the lower ones, with no anneal of the film. The hydride was relaxed in holes throughout the cell, and again about the lowest. A minimum or a hop wasn't kept if its atoms that move over 0.5 Å are 20 or more, and form a chain across the cell, and so join their own images. A glass can relax for good when it's disturbed. So at low or limiting minima the defect was undone and the film relaxed, and any gain of over 0.05 eV was added back there, and at each minimum that is nearer to that film than to the first. That test can miss a gain, so a low site may still owe some of its depth to one. It can also find a gain that a form hadn't taken, which puts that form too high. At −1, H was also searched throughout the cell as a hydroxyl beside two electrons that metals trap, mostly by drawing two metals together as the O between them made way, or by making room for a lone pair on any Sn, Sb or Ge. That search was at (¼, ¼, ¼), and passed over any form whose undoing left the glass itself lower. Each such form has its own correction for images. It had no hops, so how fast it arises is unknown. The table's energies are r²SCAN single points at 540 eV on the search's structures. An O's lowest minimum may also be one that the search for hops came upon, and the low sites were searched hardest. The cell's lowest were relaxed again at 540 eV. A formation energy has the Fermi level at the same method's conduction edge, with the atoms at rest, counts O from ½O₂ and H from ½H₂, and has Kumagai and Oba's correction for a charge's images, as the mean over the cell's converged structures at that charge. The level is the Fermi level at which the lowest forms that were found at the two charges tie, wherever they lie in the cell. It's counted from that edge, so one in the gap is negative. Lengths, charges and harmonic wavenumbers are r²SCAN's. A metal counts as bonded to O and to H within 2.65 and 2.45 Å for In and 2.65 and 2.45 Å for Mg. A bond to O is broken or made if it passes that by 0.15 Å on both sides.", "film's_making": "The film is modelled by 6 cubic and periodic cells of 145 atoms, with no surface and no hydrogen of their own. They're fully oxidised (In at +3, Mg at +2), so no cation dopes them, and they have no carriers. A learned potential cooled each from a melt, at 30 K/ps from 1,900 to 700 K, at no pressure. Its cations began mixed at random, and cells so small can't show whether they would separate. 2 more of this film's cells were dropped for beginning to crystallise. r²SCAN relaxed the cells to zero pressure, though a cube keeps a shear stress, mostly of 1 to 2 GPa, and aged them: it put a vacancy (neutral, and +2) or a proton at each O, or a hydride beside each metal atom, relaxed, undid that and relaxed again, and kept forms that were over 0.04 eV lower with no O–O or metal–metal bond. A wider search can still find lower ones. A sputtered or ALD film isn't made so, and its structure may differ.", "known_errors": "The following tests are of the same methods in amorphous In–Ga–Zn oxides, and not in this film. In six cells of different compositions, r²SCAN's search for the proton went on with more starts at every O and about 70% more hops, which lowered the lowest site in one, by 0.06 eV. An anneal by a learned potential, of 32 ps at up to 900 K, then led to a deeper site in two, by 0.12 and 0.18 eV (9 and 15% of the long-range barrier), or in all six, by up to 0.5, if changes that span the cell count. None of those cells was of lowered density. Some of a site's depth in a hybrid may be a gain of the film's that r²SCAN lacks. The remaining tests were of defects at single sites in such films. Forms in five compositions were relaxed again in cells eight times as large, in r²SCAN at the lower cutoff and with no new search. Some bare vacancies then gave their electrons to the band, and fell by 0.4 to 1.5 eV (30% of r²SCAN's gap or more), so the small cell can hold forms that a film wouldn't. They were all three neutral ones whose filled level lay within 0.3 eV of the conduction edge, three of 13 from there to 0.7, and seven of nine at +1 within 0.6, but none of 13 deeper forms. With electrons kept at the defect, 39 levels moved by 0.05 eV (root mean square; 4% of that gap), and 81 formation energies by 0.06, but 20 others, in which more than five atoms move over 0.5 Å, by 0.18 (15%). At the same structures, 16 r²SCAN levels differed in VASP by 0.04 eV, and 40 formation energies by 0.07 (root mean squares; 3 and 5% of the gap). From each method's conduction edge, 29 levels lay on average 0.57 eV higher in r²SCAN than in the RPA with G₀W₀'s edge, and 0.40 higher in HSE06 (19 and 14% of G₀W₀'s gap). DD-PBE0's and HISS's differed from the RPA's by 2 and 5% of it (root mean squares), though their gaps are 17% wider. Those tests were made before the hydroxyl was searched at −1. With about twice the starts its energy stayed within 0.05 eV at 17 of 24 sites, fell at six, by up to 0.3 eV (about 25% of r²SCAN's gap), and rose at one, by 0.4. A site then also starts from the whole cell's other minima, which lowered about one in eight, by a median of 0.3 eV and up to 1.2. Others may be missed by as much. In cells eight times as large, 20 forms with two electrons trapped beside one H were relaxed again too. Five of the nine whose filled level lay over r²SCAN's conduction edge or within 0.3 eV of it gave them to the band, but none of 11 deeper ones. With their electrons kept, their levels moved by 0.05 eV (root mean square; 3% of r²SCAN's gap). With the hydroxyl, 13 r²SCAN levels differed in VASP by 0.02 eV (2% of the gap), and 11 lay on average 0.57 eV over the RPA's, HSE06's 0.36 over, DD-PBE0's 0.04 under and HISS's 0.06 over (19, 12, 1 and 2% of G₀W₀'s gap). The correction for images puts its whole charge at the H, which by a model of two point charges lowers its level by about 0.02 eV.", "lab_check": "Nothing that this method gives for defects in this film has been checked against measurements. Against six measured amorphous oxides with Sn or Mg, HSE06's gaps were on average 31% too narrow, and HISS's and DD-PBE0's 12 and 15% off (root mean squares). What follows is of the same method in oxides of In, Ga and Zn alone. We found no measured thermodynamic level or formation energy of this defect in an amorphous film, so those and their trends with composition are unchecked. r²SCAN and HSE06 make H a shallow donor in crystalline ZnO, In₂O₃ and β-Ga₂O₃, as H or muonium is observed to be, while DD-PBE0 and HISS put its (+1/−1) level 0.3 eV under β-Ga₂O₃'s conduction edge. In dense amorphous InGaZnO₄ each method makes the lowest H⁺ stabler than the lowest H⁻ up to the conduction edge, in all eight cells, and in HSE06 no neutral atom was stable at any of 58 sites, as measured carriers and muons imply. A hydroxyl beside two trapped electrons, which was searched after that check, is stabler than the cell's lowest H⁺ at the edge in one of them in DD-PBE0 and HISS, and in none in r²SCAN or HSE06. With no bar set, H⁻'s filled level there (at the 50 or so sites where it stood out from the valence band) was on average 27% shallower in HSE06 than a measured state that grows with H but may be OH's, and 3 to 6% deeper in HISS and DD-PBE0. Five of hydrogen's harmonic wavenumbers in crystalline ZnO and In₂O₃ were 5.3% from measured ones in r²SCAN (root mean square, with the stretches' anharmonicity taken out), which just misses our bar of 5%. HSE06's gap of amorphous InGaZnO₄ is 21% under measured ones, and DD-PBE0's and HISS's are 8 to 9% over.", "cell": {"name": "cell 4", "atoms": "In50 Mg10 O85", "side_Å": 12.34, "film's_density_g/cm³": 6.47, "defects_per_cm³": "5e+20"}, "table_in_r²SCAN": {"columns": "the O and its metals; and at its lowest minimum, H's distances to that O and to the next in Å, the furthest move of an atom of the film in Å, and the energy. Energies are in eV, over the table's lowest.", "rows": ["60 In4 0.996 1.67 0.4 0.22", "61 In2Mg2 0.985 1.87 0.7 0.52", "62 In4 0.995 1.60 0.5 0.92", "63 In4 0.984 2.02 0.8 0.49", "64 In4 1.013 1.62 0.7 0.45", "65 In3Mg 0.986 1.88 1.1 0.60", "66 In4 0.974 2.06 0.3 0.52", "67 In3Mg 0.987 1.82 0.7 0.39", "68 In4 1.056 1.41 0.9 0.37", "69 In3Mg 0.980 2.11 0.9 0.27", "70 In3 0.969 2.36 0.2 0.67", "71 In2Mg2 0.993 1.70 0.6 0.29", "72 In3Mg 0.978 2.21 0.6 0.37", "73 In3 1.003 1.65 0.3 0.42", "74 In4 1.003 1.64 1.1 0.91", "75 In3 0.976 2.07 0.8 0.07", "76 In3Mg 1.025 1.50 0.7 0.59", "77 In4 1.023 1.57 0.6 0.65", "78 In2Mg2 0.988 1.95 0.7 1.06", "79 In4 0.979 2.10 0.9 0.80", "80 In4 1.008 1.66 0.5 1.33", "81 In4 0.968 2.02 1.0 0.76", "82 In3Mg 0.990 1.81 0.5 0.64", "83 In2Mg2 0.981 2.08 0.4 0.60", "84 In3Mg 0.972 2.29 0.8 0.56", "85 In3Mg 0.980 1.86 0.7 0.77", "86 In3Mg 1.034 1.47 0.8 0.53", "87 In2Mg2 0.979 2.03 0.7 0.82", "88 In4 0.986 1.78 1.0 0.28", "89 In3 0.986 1.81 0.3 0.46", "90 In2Mg2 0.988 1.74 1.0 0.27", "91 In4 1.068 1.41 1.0 0.34", "92 Mg4 0.971 2.18 0.4 0.20", "93 In4 1.032 1.47 0.6 0.72", "94 In3Mg 0.991 1.77 0.8 0.48", "95 In3Mg 0.996 1.80 0.5 0.84", "96 In2Mg2 1.009 1.72 0.5 0.67", "97 In3Mg 1.017 1.62 0.7 0.63", "98 In3Mg 1.021 1.61 0.3 0.74", "99 In3 1.020 1.56 1.1 0.17", "100 In3 1.000 1.73 0.6 0.52", "101 In4 0.987 1.96 0.8 1.50", "102 In3Mg 1.002 1.79 0.5 1.05", "103 In2Mg 0.991 1.77 0.6 0.47", "104 In3 0.974 2.10 0.9 0.83", "105 In3 1.009 1.64 0.3 0.51", "106 In3Mg 0.970 2.17 1.0 0.65", "107 In3Mg 1.006 1.73 0.6 0.84", "108 In3 0.976 2.19 0.6 0.41", "109 In4 1.010 1.56 0.3 0.16", "110 In3Mg 0.976 2.00 0.3 0.13", "111 In3Mg 1.001 1.63 0.4 0.82", "112 In2Mg2 0.981 2.26 0.7 1.14", "113 In2Mg 0.983 1.88 0.2 0.26", "114 In4Mg 0.981 2.03 0.6 0.09", "115 In4 1.000 1.77 0.6 0.20", "116 In3Mg 0.998 1.66 0.4 0.56", "117 In4 0.969 2.19 0.4 0.40", "118 In4 1.050 1.45 0.7 0.98", "119 In3Mg 1.073 1.39 0.8 0.64", "120 In3Mg 0.971 2.31 0.8 0.00", "121 In4 0.987 1.90 0.9 0.68", "122 In4 0.974 2.31 0.9 0.41", "123 In4 0.967 2.04 0.3 0.68", "124 In3 0.976 1.93 0.2 0.63", "125 In4 1.050 1.42 0.9 0.35", "126 In4 0.979 1.72 1.0 0.57", "127 In2Mg 1.003 1.60 1.1 0.12", "128 In3 0.972 2.12 0.3 0.37", "129 In4 0.972 2.11 0.5 0.90", "130 In4 0.983 1.96 1.3 0.89", "131 In4 0.974 1.79 1.4 0.21", "132 In3Mg 0.973 2.35 0.5 0.97", "133 In4 0.973 2.19 0.9 0.61", "134 In4 0.988 1.85 1.0 0.65", "135 In4 0.979 2.00 0.2 1.09", "136 In4 0.999 1.79 0.7 0.92", "137 In3Mg 0.980 2.04 0.5 0.51", "138 In5 0.972 2.07 0.3 0.89", "139 In3Mg2 0.969 2.48 0.6 0.83", "140 In3Mg 1.001 1.64 0.8 1.00", "141 In3 1.020 1.56 0.6 0.61", "142 In4 1.003 1.60 0.4 0.49", "143 In3Mg 1.014 1.55 0.8 0.39", "144 In4 0.994 1.78 0.6 0.05"], "mean_eV": 0.58, "standard_deviation_eV": 0.3, "mean_by_metals_eV": {"In2Mg": "0.28 at 3 sites", "In3": "0.47 at 12 sites", "In3Mg": "0.60 at 25 sites", "In4": "0.62 at 33 sites", "In2Mg2": "0.67 at 8 sites"}}, "cell's_gap_eV": {"r²SCAN": 1.35, "HSE06": 2.25, "DD-PBE0": 2.98, "HISS": 3.13, "HSE06, relaxed": 2.3}, "lowest_at_charge_+1": [{"site": "O 120 (In3Mg)", "its_metals_in_the_perfect_film_(and_how_many_O_each_has)": "Mg at 2.03 Å (5 O), In at 2.08 Å (5 O), In at 2.15 Å (6 O), In at 2.39 Å (7 O)", "hydrogen_is": "a hydroxyl", "hydrogen": [{"nearest_O_Å": 0.971, "next_O_Å": 2.31, "between_those_O_Å": 3.12, "nearest_O's_metals": "Mg at 2.12 Å (5 O), In at 2.17 Å (5 O), In at 2.28 Å (6 O)", "Bader_charge_e": 0.59}], "H's_wavenumbers_cm⁻¹": [3656, 941, 554], "film's_change": {"furthest_move": "In by 0.85 Å", "move_over_0.5_Å": "2 In and 1 O", "bonds_broken": "2 In–O", "bonds_made": "2 In–O"}, "atoms_within_3.5_Å_xyz": "H 0.00 0.00 0.00; O 0.96 -0.08 0.12; O -1.94 -0.03 1.26; In 1.08 -1.86 1.37; O -0.76 -1.99 -1.48; O -0.09 1.88 -1.87; In 1.90 1.26 -1.46; In -1.74 2.21 0.09; Mg 2.17 0.72 1.66; O 0.72 -0.05 2.87; O -2.64 0.92 -1.34; In -2.79 -1.13 -1.07; In 1.34 -2.28 -2.05; O 1.91 -0.46 -2.71", "formation_energy_eV": {"r²SCAN": -1.19, "HSE06": -1.13, "DD-PBE0": -0.82, "HISS": -0.87, "HSE06, relaxed": -1.1}}, {"site": "O 144 (In4)", "its_metals_in_the_perfect_film_(and_how_many_O_each_has)": "In at 2.20 Å (6 O), In at 2.28 Å (6 O), In at 2.34 Å (6 O), In at 2.37 Å (7 O)", "hydrogen_is": "a hydroxyl", "hydrogen": [{"nearest_O_Å": 0.995, "next_O_Å": 1.77, "between_those_O_Å": 2.76, "nearest_O's_metals": "In at 2.24 Å (6 O), In at 2.35 Å (6 O)", "Bader_charge_e": 0.6}], "H's_wavenumbers_cm⁻¹": [3125, 1129, 896], "film's_change": {"furthest_move": "In by 0.60 Å", "move_over_0.5_Å": "2 In", "bonds_broken": "2 In–O", "bonds_made": "1 In–O"}, "atoms_within_3.5_Å_xyz": "H 0.00 0.00 0.00; O -0.86 -0.09 0.49; O 1.68 0.19 -0.54; In 1.86 -1.67 0.31; In -0.81 2.35 -0.81; In -0.49 0.78 2.52; O 1.56 0.15 2.18; O -1.75 0.94 -2.11; In -1.33 -2.18 1.43; In -1.98 -1.09 -1.94; O 0.09 -1.95 -2.31; O -0.61 2.71 1.59; Mg 2.95 0.84 0.89; O 0.48 -3.10 0.68; O -2.03 -2.64 -0.54; O 0.72 2.02 -2.66", "formation_energy_eV": {"r²SCAN": -1.14, "HSE06": -1.16, "DD-PBE0": -0.85, "HISS": -0.97, "HSE06, relaxed": -1.12}}], "lowest_H⁻_at_charge_−1,_from_156_starts": [{"hydrogen_is": "H on metal", "hydrogen": [{"nearest_O_Å": 2.46, "its_metals": "In at 1.81 Å (4 O), In at 2.11 Å (5 O), In at 2.23 Å (5 O)", "Bader_charge_e": -0.44}], "H's_wavenumbers_cm⁻¹": [1507, 916, 684], "film's_change": {"furthest_move": "O by 0.60 Å", "move_over_0.5_Å": "2 O", "bonds_broken": "2 In–O"}, "atoms_within_3.5_Å_xyz": "H 0.00 0.00 0.00; In 1.25 1.30 -0.14; In -1.39 0.44 1.53; In -0.19 -2.17 -0.46; O 0.52 0.20 2.39; O -0.12 1.67 -1.86; O -1.68 -1.65 1.03; O 1.27 -1.43 -1.85; O -2.61 0.85 -0.17; O 1.41 -2.52 0.86; O 3.05 0.63 0.73; O -1.88 -1.97 -1.80; O 0.97 3.16 0.80; In -2.16 1.72 -2.13; In 2.87 -1.92 -0.55", "formation_energy_eV": {"r²SCAN": 1.34, "HSE06": 1.21, "DD-PBE0": 0.89, "HISS": 0.82, "HSE06, relaxed": 1.14}}, {"hydrogen_is": "H on metal", "hydrogen": [{"nearest_O_Å": 2.381, "its_metals": "In at 1.75 Å (4 O), In at 1.97 Å (5 O)", "Bader_charge_e": -0.42}], "H's_wavenumbers_cm⁻¹": [1857, 658, 473], "film's_change": {"furthest_move": "O by 1.62 Å", "move_over_0.5_Å": "1 O and 1 In", "bonds_broken": "2 In–O", "bonds_made": "3 In–O"}, "atoms_within_3.5_Å_xyz": "H 0.00 0.00 0.00; In -0.45 1.49 -0.79; In 1.03 -1.68 -0.07; O 1.52 -0.56 1.75; O -0.38 -2.05 -1.73; O -1.92 2.12 0.52; O -1.79 -0.60 2.25; O -1.89 0.67 -2.29; O 2.16 -1.09 -1.93; In -1.30 1.55 2.48; In 2.46 1.39 1.54; O 0.08 -2.79 1.66; O 0.66 1.93 -2.53; O 0.82 3.17 -0.17; In -1.96 -2.52 1.33; O 3.24 1.17 -0.37", "formation_energy_eV": {"r²SCAN": 1.39, "HSE06": 1.37, "DD-PBE0": 1.05, "HISS": 1.05, "HSE06, relaxed": 1.32}}], "level_(+1/−1)_with_H⁻_alone_at_−1,_from_the_conduction_edge_eV": {"r²SCAN": 1.27, "HSE06": 1.18, "DD-PBE0": 0.87, "HISS": 0.9, "HSE06, relaxed": 1.13}, "methods_agree_on_its_sign": true, "lowest_hydroxyls_beside_two_trapped_electrons_at_charge_−1,_from_275_starts": [{"hydrogen_is": "a hydroxyl", "hydrogen": [{"nearest_O_Å": 0.975, "next_O_Å": 2.11, "between_those_O_Å": 3.02, "nearest_O's_metals": "In at 2.25 Å (5 O), In at 2.30 Å (5 O), In at 2.31 Å (6 O)", "Bader_charge_e": 0.58}], "trapped_electrons": {"of_the_highest_filled_level": "In with 4 O has 24% (and gains 0.72 e), In with 5 O has 12% (and gains 0.33 e)", "closest_of_those_metals": "In–In at 2.88 Å, against 3.40 in the perfect film"}, "H's_wavenumbers_cm⁻¹": [3542, 917, 737], "film's_change": {"furthest_move": "O by 1.65 Å", "move_over_0.5_Å": "1 O and 1 In", "bonds_broken": "2 In–O", "bonds_made": "2 In–O"}, "atoms_within_3.5_Å_xyz": "H 0.00 0.00 0.00; O 0.30 0.92 -0.13; O -1.29 -1.64 -0.31; O 0.16 -0.57 2.41; In 0.14 -1.79 -1.82; In -1.63 1.94 -0.66; In 0.58 1.55 2.07; Mg -1.59 -1.41 1.67; O -2.44 0.61 1.05; O 1.61 -2.34 -0.23; In 1.56 1.48 -1.98; O 1.71 -0.56 -2.34; In 1.44 -2.17 1.86; O -1.03 2.85 1.27; O -0.34 2.17 -2.56", "formation_energy_eV": {"r²SCAN": 0.59, "HSE06": 0.41, "DD-PBE0": 0.09, "HISS": 0.15, "HSE06, relaxed": 0.36}}, {"hydrogen_is": "a hydroxyl", "hydrogen": [{"nearest_O_Å": 0.986, "next_O_Å": 1.6, "between_those_O_Å": 2.53, "nearest_O's_metals": "Mg at 2.04 Å (5 O), In at 2.11 Å (6 O), In at 2.48 Å (5 O)", "Bader_charge_e": 0.6}], "trapped_electrons": {"of_the_highest_filled_level": "In with 5 O has 19% (and gains 0.58 e), In with 5 O has 18% (and gains 0.47 e)", "closest_of_those_metals": "In–In at 2.80 Å, against 3.41 in the perfect film"}, "H's_wavenumbers_cm⁻¹": [3235, 1065, 899], "film's_change": {"furthest_move": "O by 1.63 Å", "move_over_0.5_Å": "3 O and 1 In", "bonds_broken": "4 In–O and 1 Mg–O", "bonds_made": "3 In–O and 1 Mg–O"}, "atoms_within_3.5_Å_xyz": "H 0.00 0.00 0.00; O 0.43 -0.39 -0.80; O -1.19 0.24 1.04; In -1.43 -0.69 -1.75; Mg 2.09 -1.36 -0.10; O 1.87 1.40 0.95; In -0.02 1.93 1.70; In -1.12 -1.84 1.60; In 1.86 1.50 -1.52; O 0.95 -2.54 1.18; O -1.74 -2.56 -0.36; In -0.60 2.77 -1.93; O 3.16 -0.14 -1.40", "formation_energy_eV": {"r²SCAN": 0.63, "HSE06": 0.38, "DD-PBE0": 0.07, "HISS": 0.04, "HSE06, relaxed": 0.35}, "notes": ["Here, in r²SCAN, the highest filled level lies over the conduction edge or within 0.3 eV of it, so in a larger cell the band may take its electrons.", "The film doesn't go back once this form is undone, but in r²SCAN stays 0.07 eV over where it began, which could hide a gain of its own."]}, {"hydrogen_is": "a hydroxyl", "hydrogen": [{"nearest_O_Å": 0.986, "next_O_Å": 1.87, "between_those_O_Å": 2.85, "nearest_O's_metals": "In at 2.24 Å (6 O), In at 2.32 Å (6 O), In at 2.37 Å (6 O)", "Bader_charge_e": 0.59}], "trapped_electrons": {"of_the_highest_filled_level": "In with 4 O has 14% (and gains 0.41 e), In with 4 O has 13% (and gains 0.46 e)", "closest_of_those_metals": "In–In at 2.68 Å, against 3.43 in the perfect film"}, "H's_wavenumbers_cm⁻¹": [3294, 1042, 906], "film's_change": {"furthest_move": "In by 0.99 Å", "move_over_0.5_Å": "4 In and 2 O", "bonds_broken": "6 In–O", "bonds_made": "4 In–O"}, "atoms_within_3.5_Å_xyz": "H 0.00 0.00 0.00; O 0.53 -0.83 0.04; O -0.69 1.73 -0.15; In 0.54 1.78 -1.80; In -0.83 -1.84 1.63; O -0.59 0.12 -2.62; O -2.38 -1.39 0.10; In 0.67 -1.51 -2.23; In 0.78 2.17 1.57; In 2.31 -1.00 1.38; O 1.95 2.65 -0.12; In -2.52 -0.69 -2.07; O 0.93 -1.78 2.71; In -1.42 1.32 2.86", "formation_energy_eV": {"r²SCAN": 0.84, "HSE06": 0.65, "DD-PBE0": 0.37, "HISS": 0.53, "HSE06, relaxed": 0.58}, "notes": ["Here, in r²SCAN and HSE06, the highest filled level lies over the conduction edge or within 0.3 eV of it, so in a larger cell the band may take its electrons."]}], "that_level_with_the_lower_of_H⁻_and_a_hydroxyl_beside_two_trapped_electrons_eV": {"r²SCAN": 0.89, "HSE06": 0.77, "DD-PBE0": 0.46, "HISS": 0.51, "HSE06, relaxed": 0.74}, "methods_agree_on_that_one's_sign": true, "notes": ["The defect was undone at 40 minima of charge +1, and the film gained under 0.05 eV at each."], "run_times": ["rough r²SCAN relaxations of a search, in our DFT code, 144 runs (145 to 146 atoms): 95 to 2,611 s each on 4 vCPUs (AMD EPYC, Intel Xeon).", "r²SCAN single points at the search's sites, with the search for lower states, in our DFT code, 4 runs (146 atoms): 49 to 90 s each on one H100.", "r²SCAN relaxation and single point, in our DFT code, 14 runs (145 to 146 atoms): 124 to 632 s each on 8 vCPUs (AMD EPYC, Intel Xeon).", "single points in HSE06, DD-PBE0, HISS, with the search for lower states, in our DFT code, 25 runs (145 to 146 atoms): 35 to 54 s each on one H100.", "HSE06 relaxation and single point, in our DFT code, 13 runs (145 to 146 atoms): 20 to 30 s each on one H100.", "single points in r²SCAN, HSE06, DD-PBE0, HISS, with the search for lower states, in our DFT code (145 atoms): 4,831 s on 32 vCPUs (Intel Xeon).", "single points in HSE06, with the search for lower states, in our DFT code (145 atoms): 760 s on 32 vCPUs (AMD EPYC).", "the whole cell's rough r²SCAN force constants, by finite differences, in our DFT code, 19 runs (146 atoms): 106 to 140 s each on one H100.", "r²SCAN saddle search and single point, in our DFT code, 12 runs (146 atoms): 157 to 531 s each on 8 vCPUs (AMD EPYC, Intel Xeon).", "HSE06 saddle search and single point, in our DFT code, 12 runs (146 atoms): 25 to 37 s each on one H100.", "the molecule H₂ in each method, in our DFT code (2 atoms): 42 s on one H200.", "r²SCAN force constants by finite differences, in our DFT code, 12 runs (146 atoms): 188 to 1,267 s each on 8 vCPUs (AMD EPYC, Intel Xeon)."]}